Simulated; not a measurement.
{"step": "Hf(N(CH3)2)3N* → Hf(N(CH3)2)3* + N*", "face": "HfN(100)", "about": "Part of a network of reactions for the thermal atomic layer deposition of HfN on itself. The slab was cut from the crystal at rev-vdW-DF2's lattice (a = 4.529 Å), and is 6.9 Å thick, with its lowest 50% of atoms held and Hf and N outermost. In rev-vdW-DF2 it had the lowest surface energy of 6 endings with the film's own formula, of 6 low-index faces that aren't polar, each in its smallest cell. In rev-vdW-DF2's tests of this slab with Cl, CO and an adatom, a finer k-mesh than the energies' moved an energy of adsorption by up to 0.02 eV (1.1%), a wider cell (where the site was the same) by 0.01 eV (0.6%), and more held layers by 0.07 eV (3.0%), where the percentages are of those energies' mean size. Its low work function can bring the program's warning of density in the vacuum, but 7.5 Å more vacuum moved the energies of NH₃, NH₂ and Br by at most 0.001 eV (0.1% of their binding). Vibrations are taken on a rigid slab, so by the reduced mass the stretch of a bond to one of its N, other than H's, can be a quarter or more too low.", "method": "Plane-wave PAW DFT in our DFT code. rev-vdW-DF2 made the structures and vibrations, from starts that learned potentials proposed, and r²SCAN+rVV10, optB88-vdW and RPBE are single points on those structures. optB88-vdW is close kin to rev-vdW-DF2, so their agreement shows little, and RPBE has no dispersion, so it binds large fragments too weakly. A star marks what is adsorbed. Each fragment is alone in its cell on a clean face, where a film that grows is crowded and rough. Energies are electronic, with no zero-point energy unless they say so. The slab is Hf60N60, with its lowest 60 atoms held, in a cell of 1.54 nm² by 27.5 Å, with a dipole correction. Its k-mesh is 2×2 shifted for structures and 3×3 shifted for energies, which are extrapolated from a Gaussian smearing of 0.2 eV. Each energy had a search for lower electronic states. rev-vdW-DF2's also tested for a magnet, and the other methods have spin only where it found one. Wavenumbers are with the slab held still, so by the reduced mass the stretch of a bond to one of its atoms is too low, by up to about half where that atom is much the lighter. Reactants and products are each at their lowest found, and apart, from runs that aren't among those timed here. Atoms count as bonded within 1.22 times the sum of their covalent radii plus 0.1 Å, and hollows of different stacking aren't told apart.", "search": "The learned potential PET-MAD began 18 scans and 40 guesses with the bonds half made, and refined the lowest, which it also tried at 24 other places. Another learned potential climbed from 32 copies of the lowest tops. DFT tried 3 of the lowest paths, and a lower one may exist. Moves between sites and conformers are taken to be faster than the step. One calculator jumped between all these structures, which is the likely cause of any warning on its trajectory's energy.", "known_errors": ["Against 15 barriers of small molecules on Ru, Rh, Ir and NiAl, derived from measurements (three are those of functionals that match molecular beams, one of them RPBE), the mean absolute error was 0.41 eV (46% of the mean size) in rev-vdW-DF2, 0.50 (55%) in r²SCAN+rVV10, 0.35 (39%) in optB88-vdW and 0.16 (18%) in RPBE. On average rev-vdW-DF2 put the 7 from the gas 0.56 eV (77%) too low, the 5 splittings on the surface 0.29 eV (31%) too low and the 3 recombinations 0.28 eV (22%) too high. In rev-vdW-DF2, 29 differences between them of over 0.2 eV (0.87 on average) were 58% off, and 86% had the right sign. So rev-vdW-DF2 missed our pass mark (0.2 eV and 25%, with differences under 50% off and 85% right in sign). RPBE met it. Trends between faces are barely tested. No measured case had a halogen, a precursor or a large ligand, or was on Mo or a silicide.", "In all 26 whole reactions that were checked against tabulated enthalpies (of metal halides, carbonyls and RuO₄), all four methods put the way from the gaseous precursor to the film too far uphill, by a mean 1.6 to 1.9 eV a molecule (47% to 57% of the mean size). Their spread doesn't show this error, and how it's shared among the steps is unknown.", "A random 162 steps were searched again on PET-MAD alone, about three times as hard and from another seed. In rev-vdW-DF2 its top was over 0.1 eV lower (about 14% of a typical barrier) in 24, and that much higher in 11. Only 10 of the lower ones were converged saddles that lead to the products, and those were at most 0.5 eV lower.", "As a test of the program alone, VASP made r²SCAN+rVV10 single points on the same structures for 1099 steps of smaller fragments without spin. Its barriers differed from our DFT code's by a mean 0.004 eV (0.6% of their mean size), and by at most 0.03."], "outcome": "The top is a saddle that was converged on DFT's forces, with a negative curvature along its mode. DFT relaxations from its two sides gave the structures before and after it. Those could stop at 0.05 eV/Å, so either may be a shelf and no true minimum.", "top_above_the_reactants_eV": {"rev-vdW-DF2": 2.95, "r²SCAN+rVV10": 3.04, "optB88-vdW": 2.94, "RPBE": 3.21, "range": "0.27 eV, 9% of their mean size (0.10 eV without RPBE)"}, "reaction_energy_eV": {"rev-vdW-DF2": 2.68, "r²SCAN+rVV10": 2.65, "optB88-vdW": 2.62, "RPBE": 2.7, "range": "0.08 eV, 3% of their mean size (0.06 eV without RPBE)", "signs": "agree"}, "rates": {"about": "By transition-state theory, at kT/h over the highest in free energy of the top and the two sides, with no tunnelling, diffusion or count of equivalent paths. Where two fragments meet, a constant is per site, and is to be multiplied by both coverages. The adsorbate's atoms vibrate harmonically on a rigid slab, with imaginary modes and those under 50 cm⁻¹ raised to that, which understates the entropy of what is loosely bound.", "°C": [200, 300, 400], "forward": {"rev-vdW-DF2_zero_point_change_to_the_top_eV": -0.05, "rev-vdW-DF2_prefactor_over_the_top_at_300_°C_per_s": "1.5e+12", "log10_rate_constant_per_s": {"rev-vdW-DF2": [-18.7, -13.3, -9.5], "r²SCAN+rVV10": [-19.7, -14.1, -10.2], "optB88-vdW": [-18.6, -13.2, -9.4], "RPBE": [-21.5, -15.6, -11.4], "range": [2.9, 2.4, 2.0], "range_without_RPBE": [1.1, 0.9, 0.8]}}, "backward": {"rev-vdW-DF2_zero_point_change_to_the_top_eV": -0.01, "rev-vdW-DF2_prefactor_over_the_top_at_300_°C_per_s": "1.2e+12", "log10_rate_constant_per_s": {"rev-vdW-DF2": [9.3, 9.8, 10.1], "r²SCAN+rVV10": [8.0, 8.7, 9.2], "optB88-vdW": [8.8, 9.4, 9.8], "RPBE": [6.8, 7.7, 8.4], "range": [2.5, 2.1, 1.7], "range_without_RPBE": [1.3, 1.1, 0.9]}}}, "in_rev-vdW-DF2": {"apart": {"Hf(N(CH3)2)3N*": "Hf to 4 Hf and 1 N; N to 1 Hf (×3)", "Hf(N(CH3)2)3*": "Hf to 4 Hf and 1 N; N to 1 Hf (×2)", "N*": "N to 2 Hf"}, "along_the_path": {"before": {"eV_against_the_top_on_the_structures_mesh": -2.93, "parting_Hf1–N29_Å": 1.9, "bonded": "Hf to 4 Hf and 1 N; N to 1 Hf (×3)"}, "top": {"eV_against_the_top_on_the_structures_mesh": 0.0, "parting_Hf1–N29_Å": 2.89, "bonded": "Hf to 4 Hf and 1 N; N to 1 Hf (×2); N to 2 Hf"}, "after": {"eV_against_the_top_on_the_structures_mesh": -0.38, "parting_Hf1–N29_Å": 4.09, "bonded": "Hf to 4 Hf and 1 N; N to 1 Hf (×2); N to 2 Hf"}}, "at_the_top": {"bonds_to_the_slab_Å": {"Hf1–N(s)": [2.21], "Hf1–Hf(s)": [3.11, 3.12, 3.32, 3.33], "N15–Hf(s)": [2.31], "N24–Hf(s)": [2.31], "N29–Hf(s)": [1.99, 2.22]}, "own_bonds_Å": {"Hf1–C2": 2.69, "Hf1–N6": 2.03, "C2–N6": 1.45, "N6–C7": 1.44, "Hf1–N15": 2.33, "C11–N15": 1.47, "N15–C16": 1.48, "Hf1–N24": 2.28, "C20–N24": 1.47, "N24–C25": 1.47}, "bader_charge_e": -1.58, "bader_charges_e": {"Hf1": 1.88, "C2": 0.31, "N6": -1.15, "C7": 0.37, "C11": 0.31, "N15": -1.22, "C16": 0.3, "C20": 0.31, "N24": -1.21, "C25": 0.27, "N29": -1.45}, "work_function_eV": {"clean": 2.87, "with_it": 2.89}, "d_band_centre_of_the_bonded_atoms_when_clean_eV": 1.44, "largest_move_of_a_slab_atom_Å": 0.58, "wavenumbers_cm-1": "70i 54 61 77 90 100 117 129 150 177 181 186 192 205 210 228 248 251 262 280 286 291 292 296 299 319 326 386 403 473 481 495 607 891 898 904 1023 1026 1050 1053 1060 1067 1093 1096 1105 1108 1114 1164 1195 1201 1240 1348 1368 1375 1379 1387 1398 1408 1411 1416 1419 1427 1431 1434 1438 1443 1446 1447 1480 2702 2726 2739 2748 2827 2837 2850 2852 2870 2874 2880 2887 2894 2951 2958 2993 2997 3009", "structure_Å": "Hf1 0.00 0.00 2.22; C2 -0.11 -0.46 4.87; H3 0.53 0.40 4.52; H4 0.58 -1.11 5.45; H5 -0.84 -0.02 5.58; N6 -0.74 -1.13 3.75; C7 -1.55 -2.25 4.13; H8 -1.99 -2.71 3.23; H9 -2.37 -1.96 4.81; H10 -0.96 -3.03 4.65; C11 -1.64 2.72 2.88; H12 -2.48 3.42 2.64; H13 -0.71 3.15 2.50; H14 -1.59 2.68 3.99; N15 -1.87 1.38 2.32; C16 -3.02 0.79 3.04; H17 -3.22 -0.22 2.67; H18 -2.83 0.72 4.13; H19 -3.93 1.41 2.90; C20 1.83 -2.54 2.82; H21 2.67 -3.19 2.48; H22 0.88 -3.01 2.54; H23 1.89 -2.52 3.93; N24 1.95 -1.19 2.25; C25 3.21 -0.62 2.72; H26 4.09 -1.19 2.32; H27 3.25 0.45 2.43; H28 3.30 -0.68 3.82; N29 1.96 2.05 1.65; Hf(s) -2.23 1.17 0.05; Hf(s) 0.86 2.00 -0.01; Hf(s) -1.45 -1.98 -0.02; Hf(s) 1.71 -1.27 -0.05; N(s) -0.23 0.02 0.03; Hf(s) 3.65 2.58 0.32"}}, "notes": ["Whatever has over nine atoms other than H is in a wider cell than the rest. Each energy is taken against its own cell's clean slab."], "run_times": ["a search for a fragment's poses with the learned potential PET-MAD (149 atoms): 860 s on 16 vCPUs (Intel Xeon).", "a search for a step's saddles with the learned potential PET-MAD (149 atoms): 2,940 s on 16 vCPUs (Intel Xeon).", "rev-vdW-DF2 search for a saddle and its ends in our DFT code, with the learned potential PET-MAD choosing the steps, 2 runs (149 atoms): 2,172 to 3,452 s each on 16 vCPUs (AMD EPYC, Intel Xeon).", "rev-vdW-DF2 relaxation of a slab in our DFT code (120 atoms): 125 s on 16 vCPUs (AMD EPYC).", "a run of our DFT code that needed more memory, 2 runs (120 to 149 atoms): 345 to 376 s each on 16 vCPUs (AMD EPYC, Intel Xeon).", "rev-vdW-DF2 single point on a slab in our DFT code, with a search for lower electronic states, 2 runs (120 to 149 atoms): 699 to 1,102 s each on 32 vCPUs (AMD EPYC, Intel Xeon).", "r²SCAN+rVV10 single point on a slab in our DFT code, with a search for lower electronic states, 2 runs (120 to 149 atoms): 994 to 1,028 s each on 16 vCPUs (AMD EPYC, Intel Xeon).", "optB88-vdW single point on a slab in our DFT code, with a search for lower electronic states, 2 runs (120 to 149 atoms): 323 to 812 s each on 16 vCPUs (Intel Xeon).", "RPBE single point on a slab in our DFT code, with a search for lower electronic states, 2 runs (120 to 149 atoms): 226 to 307 s each on 16 vCPUs (AMD EPYC, Intel Xeon).", "rev-vdW-DF2 single point on a slab in our DFT code, with a search for lower electronic states (120 atoms): 122 s on 16 vCPUs (AMD EPYC).", "searches for saddles and their ends with a learned potential, and not DFT (149 atoms): 25 s on one shared H100.", "rev-vdW-DF2 force constants of an adsorbate by finite differences in our DFT code, 5 runs (149 atoms): 1,659 to 3,127 s each on 16 vCPUs (AMD EPYC, Intel Xeon)."]}